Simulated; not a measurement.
{"formula": "YInO3", "space_group": "Pnma", "property": "shifts of the vibrations at Γ with pressure", "method": {"name": "harmonic modes at Γ, from force constants by perturbation theory in r²SCAN, in cells with 2% less and more volume, with the shape and atoms relaxed", "program": "The DFT code, with our own scripts for the modes and their slopes", "known_error": "In our tests on 14 insulators without moments, half of 62 measured slopes, all under 10 cm⁻¹ per GPa, were met within 0.4, and nine in ten within 1.1."}, "notes": ["A Grüneisen parameter is −d ln ν/d ln V, and a slope is that times the frequency over the bulk modulus, both at zero pressure and 0 K.", "Under 50 cm⁻¹ neither a Grüneisen parameter nor a slope counts as a value, since a small error in the forces can change them much.", "In our tests, two codes' Grüneisen parameters differed by up to 0.15 for lines above 170 cm⁻¹, and mostly by up to 0.4 for those from 90 to 150, and none under 90 was compared. For a line near 90 cm⁻¹ that pressure softens fast, they were −5.9 and −4.4.", "Polar modes are taken at their transverse frequencies.", "Wavevectors q are in the reciprocal axes of the conventional cell.", "The remaining notes are on the crystal's structure and ground state.", "The gap in r²SCAN is typically 20 to 30% too narrow, by our tests."], "caution": "Some of these results are doubtful; see the notes after them.", "structure": {"cell": {"a": 5.808, "b": 8.118, "c": 5.484}, "sites": [["Y", "4c", 0.0649, 0.25, 0.477], ["In", "4a", 0, 0, 0], ["O", "4c", 0.4309, 0.25, 0.6431], ["O", "8d", 0.1914, 0.5745, 0.6873]], "relaxed_in": "r²SCAN", "starting_structure": "a calculated one from the Materials Cloud three-dimensional crystals database, as copied in the data set Massive Atomic Diversity"}, "values": {"highest_mode_slope_cm-1_per_GPa": 4.2, "highest_mode_gruneisen_parameter": 1.06, "least_gruneisen_parameter_of_modes_from_50_cm-1": null, "modes": [{"frequency_cm-1": 46, "symmetry": "Au", "allowed_in": "neither Raman nor infrared", "gruneisen_parameter": null, "slope_cm-1_per_GPa": null, "kinetic_energy_and_motion": "O 53%, Y 26%, In 21%"}, {"frequency_cm-1": 62, "symmetry": "B2u", "allowed_in": "infrared", "gruneisen_parameter": null, "slope_cm-1_per_GPa": null, "kinetic_energy_and_motion": "O 67%, In 20%; stretches Y–O"}, {"frequency_cm-1": 101, "symmetry": "B1g", "allowed_in": "Raman", "gruneisen_parameter": 0.5, "slope_cm-1_per_GPa": 0.3, "kinetic_energy_and_motion": "O 58%, Y 42%"}, {"frequency_cm-1": 104, "symmetry": "B3g", "allowed_in": "Raman", "gruneisen_parameter": 2.0, "slope_cm-1_per_GPa": 1.3, "kinetic_energy_and_motion": "Y 69%, O 31%"}, {"frequency_cm-1": 107, "symmetry": "B3u", "allowed_in": "infrared", "gruneisen_parameter": 0.7, "slope_cm-1_per_GPa": 0.5, "kinetic_energy_and_motion": "In 45%, Y 44%"}, {"frequency_cm-1": 124, "symmetry": "Au", "allowed_in": "neither Raman nor infrared", "gruneisen_parameter": 1.0, "slope_cm-1_per_GPa": 0.8, "kinetic_energy_and_motion": "In 88%"}, {"frequency_cm-1": 129, "symmetry": "B1u", "allowed_in": "infrared", "gruneisen_parameter": 0.8, "slope_cm-1_per_GPa": 0.7, "kinetic_energy_and_motion": "Y 48%, In 46%"}, {"frequency_cm-1": 132, "symmetry": "B2u", "allowed_in": "infrared", "gruneisen_parameter": 0.1, "slope_cm-1_per_GPa": 0.1, "kinetic_energy_and_motion": "In 69%, Y 21%"}, {"frequency_cm-1": 135, "symmetry": "Ag", "allowed_in": "Raman", "gruneisen_parameter": 1.6, "slope_cm-1_per_GPa": 1.3, "kinetic_energy_and_motion": "Y 93%"}, {"frequency_cm-1": 138, "symmetry": "B2g", "allowed_in": "Raman", "gruneisen_parameter": 1.1, "slope_cm-1_per_GPa": 0.9, "kinetic_energy_and_motion": "Y 93%"}, {"frequency_cm-1": 151, "symmetry": "Au", "allowed_in": "neither Raman nor infrared", "gruneisen_parameter": 0.2, "slope_cm-1_per_GPa": 0.2, "kinetic_energy_and_motion": "In 67%, Y 26%"}, {"frequency_cm-1": 153, "symmetry": "Ag", "allowed_in": "Raman", "gruneisen_parameter": 2.0, "slope_cm-1_per_GPa": 1.9, "kinetic_energy_and_motion": "Y 56%, O 44%"}, {"frequency_cm-1": 164, "symmetry": "B1u", "allowed_in": "infrared", "gruneisen_parameter": 0.8, "slope_cm-1_per_GPa": 0.8, "kinetic_energy_and_motion": "Y 42%, In 32%, O 26%; stretches Y–O"}, {"frequency_cm-1": 168, "symmetry": "Au", "allowed_in": "neither Raman nor infrared", "gruneisen_parameter": 0.0, "slope_cm-1_per_GPa": 0.0, "kinetic_energy_and_motion": "O 48%, Y 34%, In 17%; stretches Y–O"}, {"frequency_cm-1": 174, "symmetry": "B3u", "allowed_in": "infrared", "gruneisen_parameter": 1.27, "slope_cm-1_per_GPa": 1.4, "kinetic_energy_and_motion": "In 57%, Y 40%"}, {"frequency_cm-1": 180, "symmetry": "B2u", "allowed_in": "infrared", "gruneisen_parameter": 1.83, "slope_cm-1_per_GPa": 2.1, "kinetic_energy_and_motion": "In 77%, O 16%"}, {"frequency_cm-1": 185, "symmetry": "B1u", "allowed_in": "infrared", "gruneisen_parameter": 2.24, "slope_cm-1_per_GPa": 2.6, "kinetic_energy_and_motion": "In 87%"}, {"frequency_cm-1": 186, "symmetry": "B3u", "allowed_in": "infrared", "gruneisen_parameter": 1.62, "slope_cm-1_per_GPa": 1.9, "kinetic_energy_and_motion": "In 57%, O 23%, Y 20%"}, {"frequency_cm-1": 210, "symmetry": "B2g", "allowed_in": "Raman", "gruneisen_parameter": 1.44, "slope_cm-1_per_GPa": 1.9, "kinetic_energy_and_motion": "Y 93%"}, {"frequency_cm-1": 218, "symmetry": "B1g", "allowed_in": "Raman", "gruneisen_parameter": 1.48, "slope_cm-1_per_GPa": 2.0, "kinetic_energy_and_motion": "O 55%, Y 45%; stretches Y–O"}, {"frequency_cm-1": 225, "symmetry": "Au", "allowed_in": "neither Raman nor infrared", "gruneisen_parameter": 0.95, "slope_cm-1_per_GPa": 1.3, "kinetic_energy_and_motion": "In 90%"}, {"frequency_cm-1": 227, "symmetry": "B1u", "allowed_in": "infrared", "gruneisen_parameter": 0.04, "slope_cm-1_per_GPa": 0.1, "kinetic_energy_and_motion": "O 60%, In 33%"}, {"frequency_cm-1": 246, "symmetry": "B2u", "allowed_in": "infrared", "gruneisen_parameter": 0.4, "slope_cm-1_per_GPa": 0.6, "kinetic_energy_and_motion": "In 74%, Y 18%"}, {"frequency_cm-1": 246, "symmetry": "B3u", "allowed_in": "infrared", "gruneisen_parameter": 1.22, "slope_cm-1_per_GPa": 1.9, "kinetic_energy_and_motion": "O 59%, In 36%; stretches Y–O"}, {"frequency_cm-1": 259, "symmetry": "Ag", "allowed_in": "Raman", "gruneisen_parameter": 1.26, "slope_cm-1_per_GPa": 2.1, "kinetic_energy_and_motion": "O 56%, Y 44%; stretches Y–O"}, {"frequency_cm-1": 275, "symmetry": "B3g", "allowed_in": "Raman", "gruneisen_parameter": 0.52, "slope_cm-1_per_GPa": 0.9, "kinetic_energy_and_motion": "O 70%, Y 30%"}, {"frequency_cm-1": 288, "symmetry": "B3u", "allowed_in": "infrared", "gruneisen_parameter": 1.48, "slope_cm-1_per_GPa": 2.7, "kinetic_energy_and_motion": "O 40%, Y 37%, In 22%"}, {"frequency_cm-1": 298, "symmetry": "B1u", "allowed_in": "infrared", "gruneisen_parameter": 1.33, "slope_cm-1_per_GPa": 2.5, "kinetic_energy_and_motion": "Y 51%, In 41%"}, {"frequency_cm-1": 305, "symmetry": "Ag", "allowed_in": "Raman", "gruneisen_parameter": 1.43, "slope_cm-1_per_GPa": 2.8, "kinetic_energy_and_motion": "O 98%"}, {"frequency_cm-1": 306, "symmetry": "B3u", "allowed_in": "infrared", "gruneisen_parameter": 1.19, "slope_cm-1_per_GPa": 2.3, "kinetic_energy_and_motion": "O 64%, In 23%"}, {"frequency_cm-1": 306, "symmetry": "B2g", "allowed_in": "Raman", "gruneisen_parameter": 0.87, "slope_cm-1_per_GPa": 1.7, "kinetic_energy_and_motion": "O 91%; stretches Y–O"}, {"frequency_cm-1": 335, "symmetry": "B2g", "allowed_in": "Raman", "gruneisen_parameter": 0.88, "slope_cm-1_per_GPa": 1.9, "kinetic_energy_and_motion": "O 98%"}, {"frequency_cm-1": 347, "symmetry": "B1g", "allowed_in": "Raman", "gruneisen_parameter": 2.38, "slope_cm-1_per_GPa": 5.2, "kinetic_energy_and_motion": "O 95%; stretches In–O and Y–O"}, {"frequency_cm-1": 354, "symmetry": "B1u", "allowed_in": "infrared", "gruneisen_parameter": 0.87, "slope_cm-1_per_GPa": 1.9, "kinetic_energy_and_motion": "O 95%"}, {"frequency_cm-1": 375, "symmetry": "B2u", "allowed_in": "infrared", "gruneisen_parameter": 2.2, "slope_cm-1_per_GPa": 5.2, "kinetic_energy_and_motion": "O 87%; stretches Y–O and In–O"}, {"frequency_cm-1": 387, "symmetry": "B3g", "allowed_in": "Raman", "gruneisen_parameter": 3.32, "slope_cm-1_per_GPa": 8.1, "kinetic_energy_and_motion": "O 100%; stretches In–O"}, {"frequency_cm-1": 391, "symmetry": "Au", "allowed_in": "neither Raman nor infrared", "gruneisen_parameter": 1.7, "slope_cm-1_per_GPa": 4.2, "kinetic_energy_and_motion": "O 91%; stretches Y–O and In–O"}, {"frequency_cm-1": 420, "symmetry": "Ag", "allowed_in": "Raman", "gruneisen_parameter": 1.9, "slope_cm-1_per_GPa": 5.0, "kinetic_energy_and_motion": "O 98%; stretches In–O and Y–O"}, {"frequency_cm-1": 424, "symmetry": "B1u", "allowed_in": "infrared", "gruneisen_parameter": 1.11, "slope_cm-1_per_GPa": 3.0, "kinetic_energy_and_motion": "O 90%; stretches Y–O"}, {"frequency_cm-1": 428, "symmetry": "B3u", "allowed_in": "infrared", "gruneisen_parameter": 1.6, "slope_cm-1_per_GPa": 4.3, "kinetic_energy_and_motion": "O 94%; stretches Y–O"}, {"frequency_cm-1": 429, "symmetry": "B1g", "allowed_in": "Raman", "gruneisen_parameter": 2.0, "slope_cm-1_per_GPa": 5.4, "kinetic_energy_and_motion": "O 100%; stretches In–O"}, {"frequency_cm-1": 437, "symmetry": "B3g", "allowed_in": "Raman", "gruneisen_parameter": 1.29, "slope_cm-1_per_GPa": 3.5, "kinetic_energy_and_motion": "O 99%; stretches Y–O"}, {"frequency_cm-1": 445, "symmetry": "Ag", "allowed_in": "Raman", "gruneisen_parameter": 1.23, "slope_cm-1_per_GPa": 3.5, "kinetic_energy_and_motion": "O 98%; stretches Y–O"}, {"frequency_cm-1": 447, "symmetry": "Au", "allowed_in": "neither Raman nor infrared", "gruneisen_parameter": 3.24, "slope_cm-1_per_GPa": 9.1, "kinetic_energy_and_motion": "O 95%; stretches In–O"}, {"frequency_cm-1": 462, "symmetry": "B2g", "allowed_in": "Raman", "gruneisen_parameter": 1.24, "slope_cm-1_per_GPa": 3.6, "kinetic_energy_and_motion": "O 98%; stretches Y–O"}, {"frequency_cm-1": 476, "symmetry": "Ag", "allowed_in": "Raman", "gruneisen_parameter": 1.29, "slope_cm-1_per_GPa": 3.9, "kinetic_energy_and_motion": "O 100%; stretches Y–O and In–O"}, {"frequency_cm-1": 478, "symmetry": "B2u", "allowed_in": "infrared", "gruneisen_parameter": 2.67, "slope_cm-1_per_GPa": 8.1, "kinetic_energy_and_motion": "O 98%; stretches In–O"}, {"frequency_cm-1": 525, "symmetry": "B3u", "allowed_in": "infrared", "gruneisen_parameter": 0.99, "slope_cm-1_per_GPa": 3.3, "kinetic_energy_and_motion": "O 92%; stretches Y–O"}, {"frequency_cm-1": 527, "symmetry": "B1u", "allowed_in": "infrared", "gruneisen_parameter": 1.12, "slope_cm-1_per_GPa": 3.7, "kinetic_energy_and_motion": "O 98%; stretches Y–O"}, {"frequency_cm-1": 529, "symmetry": "B2u", "allowed_in": "infrared", "gruneisen_parameter": 1.46, "slope_cm-1_per_GPa": 4.9, "kinetic_energy_and_motion": "O 93%; stretches In–O"}, {"frequency_cm-1": 534, "symmetry": "B2g", "allowed_in": "Raman", "gruneisen_parameter": 0.99, "slope_cm-1_per_GPa": 3.4, "kinetic_energy_and_motion": "O 100%; stretches Y–O"}, {"frequency_cm-1": 546, "symmetry": "B3u", "allowed_in": "infrared", "gruneisen_parameter": 1.39, "slope_cm-1_per_GPa": 4.8, "kinetic_energy_and_motion": "O 95%; stretches In–O"}, {"frequency_cm-1": 561, "symmetry": "B1g", "allowed_in": "Raman", "gruneisen_parameter": 1.77, "slope_cm-1_per_GPa": 6.2, "kinetic_energy_and_motion": "O 93%; stretches In–O"}, {"frequency_cm-1": 564, "symmetry": "Au", "allowed_in": "neither Raman nor infrared", "gruneisen_parameter": 1.27, "slope_cm-1_per_GPa": 4.5, "kinetic_energy_and_motion": "O 95%; stretches In–O"}, {"frequency_cm-1": 588, "symmetry": "B1u", "allowed_in": "infrared", "gruneisen_parameter": 1.19, "slope_cm-1_per_GPa": 4.4, "kinetic_energy_and_motion": "O 96%; stretches In–O"}, {"frequency_cm-1": 619, "symmetry": "B3g", "allowed_in": "Raman", "gruneisen_parameter": 1.32, "slope_cm-1_per_GPa": 5.1, "kinetic_energy_and_motion": "O 100%; stretches In–O"}, {"frequency_cm-1": 630, "symmetry": "B2g", "allowed_in": "Raman", "gruneisen_parameter": 1.06, "slope_cm-1_per_GPa": 4.2, "kinetic_energy_and_motion": "O 100%; stretches In–O"}], "bulk_modulus_GPa": 159, "percent_change_of_axes_for_1_percent_of_volume": {"a": 0.13, "b": 0.61, "c": 0.27}}, "ground_state": {"method": "r²SCAN", "program": "dft", "energy_above_hull_meV_per_atom": 44, "magnetic_order": "none"}, "notes_on_the_results": {"notes": ["The line at 62 cm⁻¹ moves too unevenly on the two sides to have a single slope. Squeezing and stretching give Grüneisen parameters of 1.04 and −1.80. Any other figure for such a line is the mean of the two sides', and counts as no value.", "Its harmonic spectrum, by frozen waves, has a mode of 30i cm⁻¹ at q = (1/2, 0, 1/2), so the crystal may distort at 0 K, and all of this is for the undistorted structure.", "The remaining notes are on the crystal's structure and ground state.", "Another structure of this formula, a measured one (COD 4031663) in space group P6_3cm, lies 40 meV per atom below the crystal."]}, "run_times": {"this_property": ["r²SCAN relaxation in a fixed cell, 8 runs (20 atoms, 150 k-points): from 10 s (3 steps) to 19 s (4 steps) on 16 vCPUs (AMD EPYC), summing to 1.8 min.", "r²SCAN DFPT Γ-point phonons with their ground state, 3 runs (20 atoms, 36 k-points): 29 to 36 s each on 16 vCPUs (AMD EPYC), summing to 94 s.", "Together these used 54 vCPU-minutes."]}}